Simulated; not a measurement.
{"formula": "C24H22Mn3N28", "space_group": "C2", "property": "magnetic ordering temperature, exchange couplings and magnons", "method": {"name": "r²SCAN+rVV10 fit to collinear orders' energies, with a classical Monte Carlo", "program": "The DFT code and UppASD 6.0.2", "known_error": "On insulators in our tests, it came within a quarter of the measured ordering temperature for 8 of 17, and was mostly too high."}, "notes": ["These values belong to the calculated collinear order, which may well not be the real one, and another order would have others.", "The couplings are from the energies of collinear orders, with the relaxed crystal held. 14 runs were made, in cells of up to 154 atoms. The k-meshes have 12 to 27 points.", "The model leaves out anisotropy, which can hold a collinear order against a small gain.", "The Curie–Weiss temperature is much rougher than an ordering temperature, and can have the wrong sign where couplings compete.", "A coupling's neighbours are the number of such pairs that an atom of its first site has, on average.", "With the same couplings, quantum spins S would have mean-field and Curie–Weiss temperatures (S + 1)/S times as large as these classical ones.", "For Cr, Mn, Fe and Ni, r²SCAN's couplings are about 1.2 to 2.2 times too strong (judging by Alaei et al., arXiv:2504.15764). Classical spins order too low, which partly hides that in the temperature.", "An element's sites are numbered as they come in the structure.", "The remaining notes are on the crystal's structure and ground state.", "r²SCAN makes azides too stable beside N₂. So an azide can seem stable though the real one would release energy by giving off N₂.", "Without a U, the gap in r²SCAN+rVV10 of a compound with moments on an open d shell can be several times too narrow.", "r²SCAN+rVV10 can choose the wrong magnetic order, or give one to a crystal that really has none."], "caution": "The crystal's structure or ground state is in some doubt; see the notes after the results.", "structure": {"cell": {"a": 16.784, "b": 10.728, "c": 12.361, "beta": 129.66}, "sites": [["Mn", "2a", 0, -0.0005, 0], ["Mn", "4c", 0.114, 0.5325, 0.0301], ["C", "4c", 0.0542, 0.0518, 0.2934], ["C", "4c", 0.0989, 0.0327, 0.4331], ["C", "4c", 0.1213, 0.4892, 0.7798], ["C", "4c", 0.1207, 0.5186, 0.6699], ["C", "4c", 0.1349, 0.8783, 0.2927], ["C", "4c", 0.1262, 0.6429, 0.6445], ["C", "4c", 0.1337, 0.696, 0.8389], ["C", "4c", 0.132, 0.7335, 0.7296], ["C", "4c", 0.1389, 0.7862, 0.9335], ["C", "4c", 0.1518, 0.7984, 0.2148], ["C", "4c", 0.1644, 0.9312, 0.5036], ["C", "4c", 0.1825, 0.8526, 0.4325], ["N", "4c", 0.0561, 0.5277, 0.1436], ["N", "4c", 0.0709, 0.9767, 0.2238], ["N", "4c", 0.0923, 0.5386, 0.2639], ["N", "4c", 0.1135, 0.1253, 0.0414], ["N", "4c", 0.114, 0.8288, 0.0891], ["N", "4c", 0.1186, 0.232, 0.0236], ["N", "4c", 0.1251, 0.5503, 0.3785], ["N", "4c", 0.1219, 0.7408, 0.0164], ["N", "4c", 0.114, 0.211, 0.697], ["N", "4c", 0.1269, 0.3363, 0.0062], ["N", "4c", 0.1288, 0.5754, 0.8637], ["N", "4c", 0.16, 0.9047, 0.9314], ["N", "4c", 0.1676, 0.1247, 0.7451], ["N", "4c", 0.2226, 0.0348, 0.7926], ["H", "4c", 0.0019, 0.1294, 0.2349], ["H", "4c", 0.0815, 0.097, 0.4831], ["H", "4c", 0.1164, 0.3933, 0.8024], ["H", "4c", 0.115, 0.4448, 0.6056], ["H", "4c", 0.1247, 0.6682, 0.5584], ["H", "4c", 0.1354, 0.8314, 0.7116], ["H", "4c", 0.1637, 0.9673, 0.9959], ["H", "4c", 0.1815, 0.936, 0.8751], ["H", "4c", 0.196, 0.7131, 0.264], ["H", "4c", 0.2017, 0.9159, 0.6133], ["H", "4c", 0.2329, 0.7722, 0.483]], "relaxed_in": "r²SCAN+rVV10", "starting_structure": "a measured one from the Crystallography Open Database"}, "values": {"curie_temperature_K": null, "mean_field_temperature_K": 90, "curie_weiss_temperature_K": -59, "model_keeps_the_order": false, "magnon_bandwidth_meV": null, "mean_spins_with_what_they_induce_μB": {"Mn1": 5.0, "Mn2": 5.0}, "chief_couplings": [{"pair": "Mn2–Mn2", "distance_Å": 3.4, "neighbours": 1, "spins": "parallel", "J_meV": 5.9}, {"pair": "Mn2–Mn2", "distance_Å": 7.38, "neighbours": 2, "spins": "parallel", "J_meV": -0.05}, {"pair": "Mn1–Mn2", "distance_Å": 5.29, "neighbours": 2, "spins": "opposed", "J_meV": -2.0}, {"pair": "Mn1–Mn2", "distance_Å": 5.96, "neighbours": 2, "spins": "opposed", "J_meV": -12.2}, {"pair": "Mn1–Mn2", "distance_Å": 6.73, "neighbours": 2, "spins": "opposed", "J_meV": -0.03}, {"pair": "Mn1–Mn2", "distance_Å": 9.31, "neighbours": 2, "spins": "opposed", "J_meV": -0.08}]}, "ground_state": {"method": "r²SCAN+rVV10", "program": "dft", "energy_above_hull_meV_per_atom": 297, "magnetic_order": "ferrimagnetic", "kind_of_order_is_decided_in_this_method": false}, "notes_on_the_results": {"notes": ["They are fitted to E = −Σ J e·e over pairs of unit vectors, so a positive J favours parallel spins. There are 6 couplings, out to 9.3 Å, which take in those of longer bonds. The fit misses the energies by 0.02 meV per spin, where those energies span 19 meV per spin.", "All of one atom's couplings add up to: Mn1 +28.6, Mn2 +20.1 meV. In such a sum each counts as positive where it favours this order. In the model, parallel spins lie 19 meV per spin above this order, with the structure held.", "Cooled in UppASD, the model ends in another collinear order, 0.03 meV per spin below this order. That gain is 0.3% of the cooled state's energy. In that state the Mn1–Mn2 pairs at 6.73 Å that are opposed in this order have a mean cosine of +1.00, and the Mn2–Mn2 pairs at 7.38 Å that are parallel in this order have a mean cosine of −1.00.", "In a classical Monte Carlo (UppASD) the cooled state orders at 9.1 K, against 90 K in mean field. Since that state isn't the collinear order that was calculated, only the mean-field figure, which is nearly the same for both, is given as a value. Its couplings of over a twentieth of the strongest join the spins only into chains. The Monte Carlo's figure then rests on what little holds the order together, and on the shape of the sample that was simulated, so it isn't given as a value. Whether and where the real crystal orders would also depend on quantum fluctuations and on the anisotropy, which is left out. In a ferrimagnet the Curie–Weiss temperature describes only the susceptibility far above the transition, and says little about the transition itself.", "The remaining notes are on the crystal's structure and ground state.", "Its volume ends 6% smaller than in the measured structure from which it began. The calculation leaves out thermal and zero-point expansion.", "The magnetic order is undecided, since the lowest states are too close to rank with confidence."]}, "run_times": {"this_property": ["r²SCAN+rVV10 single point, 14 runs (spin-polarised): from 31 s (77 atoms, 3×3×3 k-mesh) to 1.8 min (154 atoms, 18 k-points) on 16 vCPUs (AMD EPYC), summing to 15 min.", "UppASD, classical Heisenberg Monte Carlo temperature scan with the model's ground state (3 spins and 11 couplings per cell, supercells of some thousands of spins): 41 s on 16 vCPUs (AMD EPYC).", "Together these used 4.3 vCPU-hours."]}}